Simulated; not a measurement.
{"formula": "Sr2RuO4", "space_group": "I4/mmm", "property": "dilute substitutional solute", "of": {"solute": "Al"}, "method": {"name": "r²SCAN supercell, relaxed in a fixed cell and corrected for its strain", "program": "dft", "known_error": "In pure non-magnetic metals, plain r²SCAN missed 22 measured heats of solution by 0.13 eV on average and up to 0.5, 32 changes of volume by 0.6 Å³ and up to 3.8, with transition metals' the worst, and 18 bindings with a vacancy by 0.07 eV and up to 0.2, and all three heats at saturation were 0.3 to 0.7 eV too high; no compound was checked; no magnet was checked in this functional."}, "notes": ["One atom of Al took the place of one of Ru or Sr or O in a ferromagnetic supercell of 63 atoms that repeats every 10.4 Å, and the atoms were relaxed in the fixed cell. Each of four unlike sites was calculated.", "An element's sites are numbered in the order in which the structure lists them.", "The remaining notes are on the crystal's structure and ground state.", "Without a U, r²SCAN can turn an insulating oxide or halide with moments into a metal.", "r²SCAN can give a metal moments that are too large, or that the real one lacks, and can choose the wrong order."], "caution": "The crystal's structure or ground state is in some doubt; see the notes after the results.", "structure": {"cell": {"a": 3.89, "c": 12.692}, "sites": [["Sr", "4e", 0, 0, 0.3538], ["Ru", "2a", 0, 0, 0], ["O", "4c", 0, 0.5, 0], ["O", "4e", 0, 0, 0.1618]], "relaxed_in": "r²SCAN", "starting_structure": "a measured one from the Crystallography Open Database"}, "values": {"replaces": "Ru", "heat_of_solution_from_its_element_eV": -6.54, "chemical_potential_of_the_replaced_atom_for_that_heat_from_its_element_eV": -0.86, "heat_of_solution_at_saturation_eV": -0.05, "change_of_volume_Å3_per_solute_atom": -5.5}, "ground_state": {"method": "r²SCAN", "program": "dft", "energy_above_hull_meV_per_atom": 0, "magnetic_order": "ferromagnetic", "kind_of_order_is_decided_in_this_method": false}, "notes_on_the_results": {"notes": ["Its heat of solution on Ru is −6.54 eV, counted from fcc Al (space group Fm-3m), so dissolving it gives off heat. That is for the growth of the host that favours the solute most, with a chemical potential, counted from the element at 0 K, of −0.86 eV for Ru, in equilibrium with solid Sr₄RuO₆ from Alexandria and solid Sr₄Ru₂O₉ from the Materials Project. The heat would be −2.42 eV on Sr, 2.80 eV on O1 and 5.90 eV on O2, in the growth that favours each. So those differences needn't be site preferences. The Al prefers the site of Ru to that of Sr by 4.31 eV where the host is grown poorest in Ru, the site of Ru to that of Sr by 3.75 eV where it is poorest in Sr, and the site of Ru to that of Sr by 3.88 eV where it is poorest in O. At saturation the heat on Ru is −0.05 eV, with chemical potentials, counted from the elements at 0 K, of −5.64 eV for Al and 0.00 eV for Ru, in equilibrium with solid Sr₄AlRuO₈ (structure by analogy). That heat depends on how stable solid Sr₄AlRuO₈ really is, for which only a predicted structure was used. With little or no cost even then, it may dissolve far beyond the dilute limit, or form a compound that isn't listed.", "With the Al on Ru, relaxing moves the nearest atoms: 6 O by 0.05 Å inwards on average. The Al stays on the site, and as nearest neighbours has 6 O at 1.93 Å. By the cell's stress and the host's bulk modulus, each atom of Al would shrink the crystal by 5.5 Å³, or 40% of a mean atom's volume. For the fixed cell's strain, 0.01 eV has been taken off its energy there. The Al has next to no moment. It changes the crystal's net moment by −1.00 μB.", "On Sr the Al would change the volume by −3.7 Å³, ends 0.70 Å off the site, and has 4 O at 1.81 to 1.87 Å. On O1 it would change the volume by +12.3 Å³, ends 1.44 Å off the site, and has 2 O at 1.72 Å. On O2 it would change the volume by +18.3 Å³, and has 1 Ru at 2.22 Å and 1 Sr at 2.71 Å.", "No site between the atoms was calculated. Each cell was relaxed again after the Al had been pushed 0.3 Å off its place, so that no symmetry could hold it. That lowered the cell's energy by 0.47 eV for the lone Al on Sr and 4.16 eV for the lone Al on O1, and the results above are for those forms. A lower form may still have been missed. Zero-point motion and the entropy of vibrations are left out.", "The remaining notes are on the crystal's structure and ground state.", "The magnetic order is undecided, since the lowest states are too close to rank with confidence.", "The Ru ions lie on a symmetry axis and, by a rough count from the net moment, may have their d level partly filled, and no run started from a Jahn–Teller distortion that alternates from ion to ion. So r²SCAN could have missed a gap that needs such a distortion, or an order of the orbitals or charges.", "The ground state leaves out spin–orbit coupling, which is strong on Ru, and can change or remove the moments, and with them the order and any gap."]}, "run_times": {"this_property": ["Choice of a supercell: 3 s on 16 vCPUs (AMD EPYC).", "r²SCAN single point, 9 runs (spin-polarised): from 10 s (7 atoms, 1,728 k-points) to 10 min (63 atoms, 192 k-points) on 16 vCPUs (AMD EPYC), summing to 32 min.", "r²SCAN relaxation in a fixed cell, 14 runs (63 atoms, 3×3×3 k-mesh, spin-polarised): from 37 s (6 steps) to 5.2 min (14 steps) on 16 vCPUs (AMD EPYC), summing to 28 min.", "Together these used 16 vCPU-hours.", "Its runs, timed or not, include those on the perfect crystal, but not any shared ones behind its elements' energies and its competing phases."]}}